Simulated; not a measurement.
{"formula": "Ba4CaH10", "space_group": "R-3m", "property": "refractive index and optical absorption", "method": {"name": "r²SCAN by independent particles, moved to HSE06's gap, without excitons, local fields, phonons or spin–orbit coupling", "program": "dft", "known_error": "In our tests on 54 crystals with direct gaps over 1.2 eV, it missed the refractive index measured below the gap by 3% on average, while Abbe numbers were about a quarter too high, and absorption near the edge was often only half the measured."}, "notes": ["The onsets share the error of HSE06's gap. In our tests on 150 semiconductors to which it gave 1 to 4 eV, HSE06 missed the measured gap by 0.3 eV on average, and was up to about 1 eV too narrow in ionic ones.", "Coordinates of k are in the reciprocal axes of the conventional cell."], "caution": "Some of these results are doubtful; see the notes after them.", "values": {"refractive_index_at_long_wavelengths": 1.83, "electronic_permittivity": 3.34, "refractive_index_at_589_nm": 1.9, "refractive_index_at_589_nm_by_polarisation": {"across c": 1.9, "along c": 1.91}, "birefringence_at_long_wavelengths": 0.005, "birefringence_at_589_nm": 0.006, "abbe_number": null, "onset_of_direct_absorption_at_1_per_μm_eV": 3.17, "onset_above_band_gap_eV": 1.51, "onset_of_direct_absorption_at_10_per_μm_eV": 4.16, "direct_absorption_at_589_nm_per_μm": 0, "efficiency_of_an_ideal_solar_cell_0.5_μm_thick_by_direct_absorption_percent": 1.4}, "structure": {"cell": {"a": 4.374, "c": 53.047}, "sites": [["Ba", "6c", 0, 0, 0.2016], ["Ba", "6c", 0, 0, 0.395], ["Ca", "3a", 0, 0, 0], ["H", "6c", 0, 0, 0.0434], ["H", "6c", 0, 0, 0.1499], ["H", "6c", 0, 0, 0.2536], ["H", "6c", 0, 0, 0.3447], ["H", "6c", 0, 0, 0.4471]], "relaxed_in": "r²SCAN", "starting_structure": "a calculated one from the Alexandria database"}, "ground_state": {"method": "r²SCAN", "program": "dft", "energy_above_hull_meV_per_atom": 66, "magnetic_order": "none"}, "notes_on_the_results": {"notes": ["Every transition is moved up by 0.70 eV, which makes the least direct gap 3.01 eV, as in HSE06. The band gap in HSE06 is 1.66 eV, and without phonons nothing is absorbed between the two.", "The transition across r²SCAN's least direct gap, at the zone-boundary point k = (0, 0.5, 1), is forbidden or nearly so: its Kane energy 2|p|²/m is under 0.01 eV. The first transition at that point whose mean Kane energy is 1 eV or more lies 0.16 eV higher.", "Up to 10 eV, the mean ε₂, smoothed by 0.1 eV, has peaks of 3.1 at 5.7 eV, 3.6 at 8.2 eV and 3.9 at 8.9 eV.", "The mean index rises by 0.0648 from 656 to 486 nm, for an Abbe number of 13.9, which doesn't count, since with phonons the crystal would absorb some of that light across its indirect gap.", "Sunlight (AM1.5G) offers 23.7 mA/cm² above the band gap of 1.66 eV, of which a film 500 nm thick on a mirror, with no reflection at its front, absorbs 1.2 by direct transitions. With only the radiative loss of a perfect absorber with that gap, a film's efficiency would be 1.4%. With so indirect a gap a real film also absorbs with a phonon's help, as silicon does, and could be far more efficient.", "The remaining notes are on the crystal's structure and ground state.", "At its size, the gap in r²SCAN is typically 20 to 40% too narrow, by our tests, and can be under half the real one."]}, "run_times": {"this_property": ["HSE06 single point with band energies (15 atoms, 64 k-points, bands at 2 k-points): 19 s on 16 vCPUs (Intel Xeon).", "r²SCAN single point with independent-particle optics (15 atoms, 100 k-points, 112 bands, k·p interpolation between the k-points): 81 s on 4 vCPUs (Intel Xeon).", "r²SCAN single point with independent-particle optics (15 atoms, 100 k-points, 1 k-point for the optics, 50 empty bands): 15 s on 4 vCPUs (Intel Xeon).", "Together these used 11 vCPU-minutes."]}}